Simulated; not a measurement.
{"formula": "Cu2CdSiTeSe3", "space_group": "Cm", "property": "point defect", "of": {"defect": "F on Te's site"}, "method": {"name": "r²SCAN supercell at one k-point, searched from several starting structures in PBEsol, corrected for its size, and set against HSE06's band edges", "program": "VASP 6.6.1, with our DFT code for the band edges and the permittivity, and pydefect 0.10.1 for the correction", "known_error": "Twenty donors' levels were 0.15 eV from measured ones on average, but the seven deeper than 0.1 eV were 0.4 off and the worst 1.4; formation energies were 0.5 eV off for Schottky and Frenkel pairs, nearly all in halides, and a like calculation of neutral oxygen vacancies was 0.8 eV off."}, "notes": ["Charges from +1 to −3 were calculated, in a supercell of 48 atoms whose images lie 10.7 Å apart. There, at one mean-value k-point, away from Γ, VASP relaxed 19 defect structures with PBEsol, and then, with r²SCAN, the best at each charge that the defect held. A relaxation stops, often at its first step in the second functional, once it is predicted to gain under 4 meV more in the first or 8 meV in the second, and that gain is counted. One that runs out of steps may have up to 50 meV left. The size correction (after Kumagai and Oba) uses a static permittivity of 11.2 to 12.0 by axis.", "F₂ is taken as no richer than at 1000 K and 1 bar, and all else is at 0 K.", "Only the nearest neighbours are listed, so longer bonds may be left out.", "The remaining notes are on the crystal's structure and ground state.", "r²SCAN puts Cu's and Ag's filled d levels too high, so such a compound's gap is typically 0.6 to 1.1 eV too narrow, and can close."], "caution": "Some of these results are doubtful; see the notes after them.", "values": {"host_band_gap_eV": 1.37, "stable_charges": [1, 0], "transition_levels": [{"charges": "+1/0", "above_valence_band_eV": 1.36, "below_conduction_band_eV": 0.01, "kind": "shallow donor"}], "formation_energy_with_fermi_level_at_valence_band_top_eV": {"+1": 0.7, "0": 2.06, "-1": 3.44}, "formation_energy_with_fermi_level_in_mid_gap_eV": 1.39, "growth_for_these_energies": {"favours_the_defect": "most", "chemical_potentials_from_elements_at_0_K_eV": {"F": -4.14, "Te": -0.2}, "in_equilibrium_with": ["the phases into which the crystal would decompose, in its place", "solid CdTe from the Materials Project", "solid Cu₄Si from our own calculations", "solid Cu₃SiSe₄ from OQMD", "solid SiSe₂ (structure by analogy)", "solid SiF₄ from the Materials Project", "solid Cu₂CdSiSe₄ from the Materials Project"]}}, "structure": {"cell": {"a": 8.287, "b": 8.237, "c": 6.878, "beta": 126.03}, "sites": [["Cu", "4b", 0, 0.2373, 0], ["Cd", "2a", 0.4943, 0, 0.4776], ["Si", "2a", 0.9767, 0, 0.4798], ["Te", "2a", 0.3524, 0, 0.7599], ["Se", "2a", 0.8913, 0, 0.7448], ["Se", "4b", 0.3576, 0.2779, 0.2237]], "relaxed_in": "r²SCAN", "starting_structure": "a calculated one from the Open Quantum Materials Database"}, "ground_state": {"method": "r²SCAN", "program": "our DFT code", "energy_above_hull_meV_per_atom": 21, "magnetic_order": "none"}, "notes_on_the_results": {"notes": ["Aligned by the mean electrostatic potential, HSE06's valence-band top lies 0.56 eV below r²SCAN's, and its conduction-band bottom 0.12 eV above r²SCAN's, whose gap is 0.70 eV with the supercell's settings. These values leave out spin–orbit coupling, which narrows the ground state's gap by 0.06 eV. Unless it is said below, a deep level stays put while those edges move, so its depth changes by that edge's shift.", "The level (+1/0) is shallow: no deeper state of its electron was found by a search that began in PBEsol, and a hydrogen-like model with a calculated band mass of 0.13 free-electron masses binds it by roughly 0.013 eV. No negative state was found to be stable in the gap (though −1 misses by only 0.01 eV).", "At a charge of +1, it has 1 Si at 1.62 Å, where Te had 1 Si at 2.52 Å, 2 Cu at 2.56 Å and 1 Cd at 2.80 Å (of which 2 Cu are now 3.73 Å away and 1 Cd is now 3.32 Å away), and lies 1.0 Å off the site.", "At a charge of −1 it or the atoms near it can rearrange, but the best such structure that was found misses being stable by 0.01 eV where it comes nearest: it has 2 Cu at 2.19 Å and 1 Cd at 2.27 Å, where Te had 1 Si at 2.52 Å, 2 Cu at 2.56 Å and 1 Cd at 2.80 Å (of which 1 Si is now 3.29 Å away), and lies 0.9 Å off the site, and one Cd atom has moved 1.4 Å towards the defect's site.", "These energies put the crystal 21 meV per atom above its competing phases of other formulas, which is within the functional's error, so it is taken as level with them, which narrows the chemical potentials' range or fixes them.", "With the Fermi level at the valence-band top, the formation energy is 5.27 eV at a charge of −2 and 7.40 eV at −3. By these runs those charges are never stable, and in a larger cell the defect may not keep them."]}, "run_times": {"this_property": ["Our DFT code, r²SCAN single point (8 atoms, 60 k-points): 6 s on 4 vCPUs (AMD EPYC 9R45).", "Our DFT code, HSE06 single point with band energies (8 atoms, 75 k-points, bands at 3 k-points): 87 s on 16 vCPUs (Intel Xeon 6975P-C).", "Our DFT code, r²SCAN single point with band energies (8 atoms, 5×5×5 k-mesh, bands at 4 k-points): 13 s on 4 vCPUs (Intel Xeon 6975P-C).", "Our DFT code, r²SCAN DFPT Γ-point phonons, permittivity and Born charges with their ground state (8 atoms, 200 k-points, further k-points of its own for the field's response): 3.0 min on 16 vCPUs (AMD EPYC).", "pydefect, finite-size charge corrections, 20 runs: 2 to 3 s each on 4 vCPUs (AMD EPYC), summing to 51 s.", "Its runs, timed or not, include those on the perfect crystal, and any on an element, but not those behind its hull of competing phases."]}}